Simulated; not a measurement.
{"property": "how strain changes a point defect's energies", "host": "rock-salt TiC", "formula": "TiC", "defect": "O on a site of C", "symbol": "O_C", "method": "Plane-wave PAW DFT, in a supercell of 128 sites with 6×6×6 k-points, Methfessel–Paxton smearing of 0.2 eV and the defect's own symmetry, at 0 K and without vibrations, dispersion or spin–orbit coupling. It started on that site and was rattled and relaxed, and no other site was searched. PBEsol relaxed the atoms to 0.005 eV/Å without strain, and to 0.01 at each strain of the series. r²SCAN and RPBE each moved the atoms again, without strain. Each method has its own lattice and elastic constants, and its cutoff's middle is 510 eV in PBEsol, 570 eV in r²SCAN and 510 eV in RPBE. Each relaxed cell was searched for lower electronic states of that symmetry. A strained one starts from the unstrained structure and magnetic order, so another form may come lower under strain. Dipoles come from the stress less the perfect supercell's, averaged over the defect's own symmetry.", "known_error": "On about 4×4×4 k-points the main method (PBEsol, or RPBE in Fe, Co and Ni) missed 63 measured volumes of solutes and vacancies in elemental metals by just over 25% of their mean size on average, with every clear sign right, which narrowly fails a mark that was set beforehand. It was worst in iron and for both vacancies that were checked, whose contractions came out about twice the measured ones. No compound was checked. The series' departures from straight lines depend on the k-mesh, and are unsure.", "definitions": "Strain and stress are positive in tension. The conventional cell's a lies along x and its b in the plane of x and y, and tensors are listed as xx, yy, zz, yz, xz and xy. The elastic dipole is minus the formation energy's slope in the strain, with the atoms' chemical potentials fixed. The relaxation volume is that energy's slope in the pressure, where 1 Å³ is 6.24 meV/GPa. It's the crystal's change of volume at a fixed number of sites. An atom's listed neighbours are only its nearest, and may leave out bonds that are over about a tenth longer. Under biaxial strain the crystal is a film on the named plane with a free face, and under uniaxial stress a bar along the named direction with free sides, both by linear elasticity.", "notes": [], "host_crystal": {"space_group": "Fm-3m", "a_b_c_Å": {"PBEsol": [4.293, 4.293, 4.293], "r²SCAN": [4.328, 4.328, 4.328], "RPBE": [4.359, 4.359, 4.359]}, "volume_per_atom_Å3": {"PBEsol": 9.89, "r²SCAN": 10.13, "RPBE": 10.35}, "bulk_modulus_GPa": {"PBEsol": 268, "r²SCAN": 263, "RPBE": 239}, "elastic_constants_in_PBEsol_GPa": {"C11": 556, "C12": 124, "C44": 173}}, "structure_in_PBEsol": {"point_group_within_0.04_Å": "m-3m", "in_words": "One O has 6 Ti at 2.18 Å, and lies on a site of C, which in the perfect crystal has 6 neighbours at a mean 2.15 Å.", "nearest_atoms_Å": ["O 0.00 0.00 0.00", "Ti -2.18 0.00 0.00", "Ti 0.00 0.00 -2.18", "Ti 0.00 2.18 0.00", "Ti 0.00 -2.18 0.00", "Ti 0.00 0.00 2.18", "Ti 2.18 0.00 0.00"]}, "Bader_charges_and_volumes_in_PBEsol": "O -1.34 e and 10.4 Å³; the perfect host's C -1.66 e and 11.8 Å³; the perfect host's Ti +1.66 e and 8.0 Å³", "elastic_dipole_eV": {"PBEsol": [-1.0, -1.0, -1.0, 0.0, 0.0, 0.0], "r²SCAN": [-1.3, -1.3, -1.3, 0.0, 0.0, 0.0], "RPBE": [-0.5, -0.5, -0.5, 0.0, 0.0, 0.0]}, "relaxation_volume_Å3": {"PBEsol": -0.6, "r²SCAN": -0.8, "RPBE": -0.3}, "slopes_of_the_formation_energy": {"meV_per_%_of_biaxial_strain": {"(0 0 1)": {"PBEsol": 16, "r²SCAN": 20, "RPBE": 8}}, "meV_per_%_of_strain_under_uniaxial_stress": {"[1 0 0]": {"PBEsol": 7, "r²SCAN": 8, "RPBE": 3}}}, "agreement_of_the_methods": "Each of the defect's volumes and slopes has 3 methods. Of the 3 that aren't close to zero, they agree on every sign, and their range is a median 62% of the largest size.", "series_in_PBEsol": {"hydrostatic_pressure": {"volume_change_%": [-1.5, 0.0, 1.5], "pressure_GPa": [4.15, 0.0, -3.89], "defect": {"change_in_formation_energy_meV": [-16, 0, 15], "mean_distance_from_O_to_its_6_nearest_Ti_Å": [2.171, 2.184, 2.197]}}, "biaxial_strain_on_(0 0 1)": {"strain_%": [-2.0, -1.0, 0.0, 1.0, 2.0], "stress_GPa": [-14.01, -6.61, 0.0, 5.89, 11.15], "volume_change_per_unit_strain": 1.55, "defect": {"change_in_formation_energy_meV": [-41, -18, 0, 14, 23], "mean_distance_from_O_to_its_6_nearest_Ti_Å": [2.157, 2.171, 2.184, 2.198, 2.213]}}, "uniaxial_stress_along_[1 0 0]": {"strain_%": [-1.0, 0.0, 1.0], "stress_GPa": [-5.38, 0.0, 4.83], "volume_change_per_unit_strain": 0.64, "defect": {"change_in_formation_energy_meV": [-8, 0, 5], "mean_distance_from_O_to_its_6_nearest_Ti_Å": [2.179, 2.184, 2.19]}}}, "run_times": ["PBEsol relaxation, in the DFT code (128 atoms): 26 s on 32 vCPUs (AMD EPYC).", "PBEsol relaxation and search for lower states of the perfect supercell, in the DFT code (128 atoms): 121 s on 32 vCPUs (AMD EPYC).", "PBEsol relaxation and search for lower states, in the DFT code (128 atoms): 255 s on 32 vCPUs (AMD EPYC).", "PBEsol relaxations and searches for lower states under strain of the perfect supercell, in the DFT code, 3 runs (128 atoms): 368 to 2,316 s each on 32 vCPUs (Intel Xeon).", "PBEsol relaxations and searches for lower states under strain, in the DFT code, 3 runs (128 atoms): 589 to 930 s each on 32 vCPUs (AMD EPYC, Intel Xeon).", "r²SCAN relaxation and search for lower states of the perfect supercell, in the DFT code (128 atoms): 175 s on 32 vCPUs (Intel Xeon).", "r²SCAN relaxation and search for lower states, in the DFT code (128 atoms): 319 s on 32 vCPUs (Intel Xeon).", "RPBE relaxation and search for lower states of the perfect supercell, in the DFT code (128 atoms): 98 s on 32 vCPUs (Intel Xeon).", "RPBE relaxation and search for lower states, in the DFT code (128 atoms): 408 s on 32 vCPUs (Intel Xeon)."]}